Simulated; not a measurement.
{"formula": "FeNiAl5", "space_group": "Amm2", "property": "magnetic ground state among collinear orders", "method": {"name": "r²SCAN", "program": "dft", "known_error": "On metals of V to Ni other than oxides and halides in our tests, it told rightly whether a magnet has a net moment or is an antiferromagnet in 82 of 96, made strong magnets' net moments 14% too large on average, and gave moments to 13 of 22 that have no magnetic order. Its competing phases and elements may have used any of our builds. Put on one zero, their energies agreed within 0.13 meV per atom in nine of ten, but about one magnetic run in fifty ended in another state."}, "notes": ["r²SCAN puts the magnetic metals Cr, Fe and Co too low in energy beside many of their compounds, so one that has been made can seem unstable, most of all where that element is among its competing phases."], "structure": {"cell": {"a": 7.598, "b": 7.631, "c": 13.252}, "sites": [["Fe", "2a", 0, 0, 0], ["Fe", "2b", 0.5, 0, 0.3331], ["Fe", "4d", 0, 0.1907, 0.7305], ["Ni", "2a", 0, 0, 0.5417], ["Ni", "2b", 0.5, 0, 0.7949], ["Ni", "4e", 0.5, 0.1864, 0.6037], ["Al", "2a", 0, 0, 0.1993], ["Al", "2b", 0.5, 0, 0.1395], ["Al", "4c", 0.1852, 0, 0.8598], ["Al", "4c", 0.2468, 0, 0.6684], ["Al", "4c", 0.3084, 0, 0.4721], ["Al", "4d", 0, 0.2088, 0.4033], ["Al", "4e", 0.5, 0.2074, 0.9318], ["Al", "8f", 0.1898, 0.2049, 0.0718], ["Al", "8f", 0.3021, 0.2045, 0.2665]], "relaxed_in": "r²SCAN", "starting_structure": "a calculated one from the Materials Project"}, "values": {"magnetic_order": "none", "kind_of_order_is_decided_in_this_method": true, "net_moment_μB_per_formula_unit": 0.0}, "ground_state": {"method": "r²SCAN", "program": "dft", "energy_above_hull_meV_per_atom": 44}, "notes_on_the_results": {"notes": ["No state is clearly lower than this one, of those found from 19 collinear starts. With the two compared states relaxed and with the full k-points, the best magnetic state is ferrimagnetic, with moments of up to 1.2 μB, and lies 13.7 meV per magnetic atom higher. The atoms that count as magnetic here are half of the Fe."]}}